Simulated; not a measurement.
{"formula": "K2NaMoO4", "space_group": "I-4", "property": "refractive index and optical absorption", "method": {"name": "r²SCAN+U by independent particles, moved to HSE06's gap, without excitons, local fields, phonons or spin–orbit coupling", "program": "dft", "known_error": "We have no test on magnets, and in our tests on 54 other crystals with direct gaps over 1.2 eV, it missed the refractive index measured below the gap by 3% on average."}, "notes": ["In a magnet one shift for all transitions is crude, and those within an ion's own shell, which colour many such crystals, are missing.", "The onsets share the error of HSE06's gap. In our one test on a magnet of a 4d or 5d metal HSE06's gap was about 2 eV wider than the measured one, and in 44 magnetic insulators of 3d metals it missed by 0.7 eV on average.", "The remaining notes are on the crystal's structure and ground state.", "The gap in r²SCAN+U may be too narrow, but a U on Mo or W can also open a gap in a crystal that is really a metal.", "r²SCAN+U can choose the wrong magnetic order, or give one to a crystal that really has none.", "A U can give moments to a compound with one d electron that really has none, as it does the metal SrVO₃, and VO₂, whose ions really pair."], "caution": "Some of these results are doubtful; see the notes after them.", "structure": {"cell": {"a": 6.081, "c": 7.517}, "sites": [["K", "2a", 0, 0, 0], ["K", "2c", 0, 0.5, 0.25], ["Na", "2b", 0, 0, 0.5], ["Mo", "2d", 0, 0.5, 0.75], ["O", "8g", 0.1645, 0.287, 0.6388]], "relaxed_in": "r²SCAN+U (U = 2.7 eV on Mo)", "starting_structure": "a calculated one from the Alexandria database"}, "values": {"refractive_index_at_long_wavelengths": 1.79, "electronic_permittivity": 3.22, "refractive_index_at_589_nm": 1.85, "refractive_index_at_589_nm_by_polarisation": {"across c": 1.88, "along c": 1.8}, "birefringence_at_long_wavelengths": 0.076, "birefringence_at_589_nm": 0.081, "abbe_number": null, "onset_of_direct_absorption_at_1_per_μm_eV": 2.38, "onset_above_band_gap_eV": 0.15, "onset_of_direct_absorption_at_10_per_μm_eV": 5.18, "direct_absorption_at_589_nm_per_μm": 0, "efficiency_of_an_ideal_solar_cell_0.5_μm_thick_by_direct_absorption_percent": 9.2}, "ground_state": {"method": "r²SCAN+U", "program": "dft", "energy_above_hull_meV_per_atom": 32, "magnetic_order": "antiferromagnetic"}, "notes_on_the_results": {"notes": ["Every transition is moved up by 0.32 eV, which makes the least direct gap 2.27 eV, as in HSE06. The band gap in HSE06 is 2.23 eV, and without phonons nothing is absorbed between the two.", "The transition across r²SCAN+U's least direct gap is forbidden or nearly so: its Kane energy 2|p|²/m is under 0.01 eV. No transition at that point up to 3.0 eV higher has a mean Kane energy of 1 eV.", "Some polarisation reaches 1 per μm at 2.37 eV, and at 2.77 eV all of them do, a spread of 0.39 eV. By axis, it is first reached at 2.38 eV across c and 2.37 eV along c. In between, the strongest absorption falls back to 0.60 per μm, at 2.50 eV.", "Up to 9 eV, the mean ε₂, smoothed by 0.1 eV, has 6 peaks, of which the lowest in energy and the most prominent are 0.22 at 2.8 eV, 3.2 at 5.8 eV, 3.1 at 6.4 eV and 6.6 at 7.7 eV.", "The mean index rises by 0.0347 from 656 to 486 nm, for an Abbe number of 24.6, which doesn't count, since the crystal absorbs at or near those wavelengths.", "Sunlight (AM1.5G) offers 10.2 mA/cm² above the band gap of 2.23 eV, of which a film 500 nm thick on a mirror, with no reflection at its front, absorbs 5.2. With only the radiative loss of a perfect absorber with that gap, a film's efficiency would be 9.2%.", "The order of its spins splits polarisations that the given structure makes alike, so the spread of the onsets is unsure, and the birefringence may owe something to that order.", "HSE06 can hold up moments and open a false gap in a compound of a 4d or 5d metal that is really a metal, as many ruthenates and molybdates are."]}, "run_times": {"this_property": ["HSE06 single point with band energies, 2 runs (16 atoms, 30 k-points, bands at 4 k-points, spin-polarised): 60 to 77 s each on 16 vCPUs (Intel Xeon).", "PBEsol+U single point, 2 runs (16 atoms, 8 k-points, spin-polarised): 7 to 14 s each on 4 vCPUs (Intel Xeon).", "PBEsol+U search for the lowest filling of the orbitals (16 atoms, 8 k-points, spin-polarised, light settings): 19 s on 4 vCPUs (Intel Xeon).", "r²SCAN+U single point with independent-particle optics (16 atoms, 144 k-points, 72-point k-mesh for the optics, 131 bands, k·p interpolation between the k-points, spin-polarised): 66 s on 16 vCPUs (Intel Xeon).", "r²SCAN+U single point with independent-particle optics (16 atoms, 144 k-points, 1 k-point for the optics, 35 empty bands, spin-polarised): 94 s on 16 vCPUs (Intel Xeon).", "Together these used 82 vCPU-minutes."]}}